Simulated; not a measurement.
{"formula": "Y3Rh7Ge4", "space_group": "C2/m", "property": "relaxed structure and formation energy", "method": {"name": "r²SCAN", "program": "dft", "known_error": "On alloys and other crystals with few anions or none in our tests, it missed measured formation enthalpies by 0.05 eV per atom and volumes by 1.5% on average. Its competing phases and elements may have used any of our builds. Put on one zero, their energies agreed within 0.13 meV per atom in nine of ten, but about one magnetic run in fifty ended in another state."}, "notes": ["A learned potential took the relaxation's first steps, and DFT finished it. No distortion of lower symmetry was looked for, except any that an order of spins or orbitals brings, so the crystal may be unstable against one.", "The hull is built from a list of measured and predicted phases of these elements, in the same method. Most of those were relaxed by a learned potential and then loosely by DFT, which in a few left the potential's cell as it was.", "In our tests the cohesive energies of 22 transition metals missed by 0.4 eV per atom on average, and a compound carries its elements' errors in proportion.", "The states at the Fermi level are averaged over about 0.1 eV.", "A label such as Y1 counts that element's sites, in the structure's order.", "The formation energy is relative to hcp Y (ferromagnetic in r²SCAN, unlike the real metal; the moments lower that metal by about 40 meV per Y atom), fcc Rh and diamond Ge.", "Our list of phases has no other structure of this formula, so none was compared."], "structure": {"cell": {"a": 15.293, "b": 4.043, "c": 9.299, "beta": 124.92}, "sites": [["Y", "2a", 0, 0, 0], ["Y", "4i", 0.3318, 0, 0.3367], ["Rh", "2c", 0, 0, 0.5], ["Rh", "4i", 0.1623, 0, 0.4237], ["Rh", "4i", 0.3056, 0, 0.9583], ["Rh", "4i", 0.4933, 0, 0.7217], ["Ge", "4i", 0.1124, 0, 0.8357], ["Ge", "4i", 0.3338, 0, 0.7232]], "relaxed_in": "r²SCAN", "before_relaxation": {"source": "a calculated one from the Alexandria database", "space_group": "C2/m", "cell": {"a": 15.408, "b": 4.076, "c": 9.36, "beta": 124.9}, "sites": [["Y", "2a", 0, 0, 0], ["Y", "4i", 0.3308, 0, 0.3351], ["Rh", "2c", 0, 0, 0.5], ["Rh", "4i", 0.1618, 0, 0.4238], ["Rh", "4i", 0.3055, 0, 0.9587], ["Rh", "4i", 0.4934, 0, 0.7218], ["Ge", "4i", 0.1119, 0, 0.8351], ["Ge", "4i", 0.3338, 0, 0.7237]]}}, "values": {"formation_energy_eV_per_atom": -0.92, "energy_above_hull_meV_per_atom": 0, "cohesive_energy_eV_per_atom": 5.63, "band_gap_eV": 0.0, "states_at_fermi_level_per_eV_per_atom": 0.4, "unenhanced_sommerfeld_coefficient_mJ_per_K2_per_mol_of_atoms": 0.94, "density_g_per_cm3": 9.0, "volume_Å3_per_atom": 16.84, "magnetic_order": "none", "dimensions_of_bonding": 3, "is_polar": false, "nearest_neighbours_Å": {"Rh–Ge": 2.45, "Y–Ge": 2.88, "Y–Rh": 2.92}, "neighbours": {"Y1": "6 Ge (2 at 2.88 and 4 at 3.11 Å) and 10 Rh (6 at 3.24 and 4 at 3.43 Å)", "Y2": "10 Rh at 2.92 to 3.31 Å and 4 Ge (2 at 2.99 and 2 at 3.03 Å) [1 more Ge at 3.58 Å]", "Rh1": "2 Ge at 2.56 Å (180° apart), 4 Y at 2.92 Å and 6 Rh (4 at 2.93 and 2 at 2.95 Å)", "Rh2 and Rh4": "3 Ge at 2.45 to 2.51 Å, 5 Rh at 2.80 to 2.99 Å and 4 Y at 2.97 to 3.24 Å", "Rh3": "4 Ge (1 at 2.46, 1 at 2.48 and 2 at 2.56 Å), 3 Rh (1 at 2.80 and 2 at 3.01 Å) and 5 Y (2 at 3.07, 1 at 3.31 and 2 at 3.43 Å)", "Ge1": "6 Rh (1 at 2.48, 2 at 2.51 and 3 at 2.56 Å) and 3 Y (1 at 2.88 and 2 at 2.99 Å)", "Ge2": "5 Rh (1 at 2.45, 3 at 2.46 and 1 at 2.50 Å) and 4 Y (2 at 3.03 and 2 at 3.11 Å) [1 more Y at 3.58 Å]"}, "shortest_distances_of_other_pairs_Å": {"Ge–Ge": 3.96}, "lowest_mixture_of_other_formulas": [{"formula": "YRh2Ge", "space_group": "P6_3/mmc", "share_of_atoms": 0.571, "formation_energy_eV_per_atom": -0.926, "structure_is_from": "the Materials Project"}, {"formula": "YRh3Ge2", "space_group": "Imma", "share_of_atoms": 0.429, "formation_energy_eV_per_atom": -0.883, "structure_is_by_analogy": true}], "energy_above_that_mixture_meV_per_atom": -12}, "notes_on_the_results": {"notes": ["The relaxed crystal is itself among the listed phases, one from Alexandria.", "No lower state came from starting with parallel spins."]}, "run_times": {"relaxation_and_ground_state": ["The learned potential PET-MAD, first guess at the structure, which DFT may not use (14 atoms): 10 s on 4 vCPUs (Intel Xeon).", "r²SCAN single point, 2 runs (14 atoms): 15 s (135 k-points, light settings) and 20 s (40 k-points, spin-polarised) on 4 vCPUs (AMD EPYC).", "r²SCAN single point, 3 runs (14 atoms): from 14 s to 19 s (both of those: 135 k-points, spin-polarised, light settings) on 16 vCPUs (AMD EPYC), summing to 48 s.", "r²SCAN relaxation (14 atoms, 160 k-points, 5 steps): 20 s on 16 vCPUs (AMD EPYC).", "r²SCAN single point with band energies (14 atoms, 225 k-points, bands at 309 k-points): 36 s on 16 vCPUs (AMD EPYC).", "Together these used 31 vCPU-minutes."]}}